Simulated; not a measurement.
{"formula": "C4H14CdCl2N2O5S", "space_group": "P2_1", "property": "relaxed structure and formation energy", "method": {"name": "r²SCAN+rVV10", "program": "dft", "known_error": "On molecular and organic crystals with hydrogen in our tests, none with a Hubbard U, it put 14 formation energies 0.1 eV per atom below their measured enthalpies, and made volumes 5% too small, on average. Its competing phases and elements may have used any of our builds. Put on one zero, their energies agreed within 0.13 meV per atom in nine of ten, but about one magnetic run in fifty ended in another state."}, "notes": ["The hull is built from a list of measured and predicted phases of these elements, in the same method. Most of those were relaxed by a learned potential and then loosely by DFT, which in a few left the potential's cell as it was.", "The formation energy leaves out zero-point energy, which matters with so much hydrogen, and in our tests those of compounds rich in N–H bonds lay 0.06 to 0.19 eV per atom below their measured enthalpies.", "An organic compound can lie far above the hull and still keep, since its bonds change only over high barriers.", "The groups are judged by their atoms' distances, and leave out bonds to metals.", "A label such as N1 counts that element's sites, in the structure's order.", "Our list of phases has no other structure of this formula, so none was compared.", "The gap in r²SCAN+rVV10 is typically 20 to 30% too narrow, by our tests."], "structure": {"cell": {"a": 9.156, "b": 7.364, "c": 9.291, "beta": 115.18}, "sites": [["N", "2a", 0.0345, 0, 0.1652], ["N", "2a", 0.2645, 0.1473, 0.461], ["H", "2a", 0.0776, 0.5065, 0.931], ["H", "2a", 0.062, 0.6108, 0.6862], ["H", "2a", 0.0636, 0.371, 0.6947], ["H", "2a", 0.0865, 0.8771, 0.1562], ["H", "2a", 0.0669, 0.2808, 0.1597], ["H", "2a", 0.1475, 0.9821, 0.5645], ["H", "2a", 0.1362, 0.5478, 0.3531], ["H", "2a", 0.219, 0.551, 0.5381], ["H", "2a", 0.1616, 0.1502, 0.0622], ["H", "2a", 0.2076, 0.2676, 0.4688], ["H", "2a", 0.2385, 0.8658, 0.4561], ["H", "2a", 0.3764, 0.1402, 0.5589], ["H", "2a", 0.3678, 0.0401, 0.3168], ["H", "2a", 0.3621, 0.2801, 0.3214], ["Cd", "2a", 0.5014, 0.905, 0.0077], ["C", "2a", 0.0082, 0.9915, 0.3128], ["C", "2a", 0.137, 0.1582, 0.1668], ["C", "2a", 0.1673, 0.9844, 0.4573], ["C", "2a", 0.2942, 0.1568, 0.3156], ["O", "2a", 0.1348, 0.4903, 0.4479], ["O", "2a", 0.1387, 0.6482, 0.1802], ["O", "2a", 0.2952, 0.4915, 0.0678], ["O", "2a", 0.3294, 0.8173, 0.1191], ["O", "2a", 0.4237, 0.6024, 0.3408], ["S", "2a", 0.3015, 0.6405, 0.1795], ["Cl", "2a", 0.2974, 0.1499, 0.8364], ["Cl", "2a", 0.3822, 0.6636, 0.7777]], "relaxed_in": "r²SCAN+rVV10", "before_relaxation": {"source": "a measured one from the Crystallography Open Database", "space_group": "P2_1", "cell": {"a": 9.35, "b": 7.469, "c": 9.429, "beta": 116.13}, "sites": [["N", "2a", 0.0478, 0, 0.159], ["N", "2a", 0.2659, 0.1354, 0.4622], ["H", "2a", 0.0435, 0.5123, 0.93], ["H", "2a", 0.046, 0.6009, 0.7003], ["H", "2a", 0.056, 0.3911, 0.7121], ["H", "2a", 0.0938, 0.8965, 0.1526], ["H", "2a", 0.1017, 0.2642, 0.1659], ["H", "2a", 0.1373, 0.9761, 0.5368], ["H", "2a", 0.1506, 0.5432, 0.3551], ["H", "2a", 0.1714, 0.5426, 0.512], ["H", "2a", 0.1845, 0.1475, 0.0848], ["H", "2a", 0.216, 0.2367, 0.4667], ["H", "2a", 0.2174, 0.8699, 0.4468], ["H", "2a", 0.3563, 0.1262, 0.5525], ["H", "2a", 0.3674, 0.0399, 0.3261], ["H", "2a", 0.3697, 0.2499, 0.3353], ["Cd", "2a", 0.4999, 0.8985, 0.0066], ["C", "2a", 0.0113, 0.9935, 0.2974], ["C", "2a", 0.1564, 0.152, 0.1723], ["C", "2a", 0.1622, 0.9797, 0.4472], ["C", "2a", 0.3055, 0.1444, 0.3256], ["O", "2a", 0.1404, 0.4818, 0.4461], ["O", "2a", 0.1451, 0.6418, 0.1692], ["O", "2a", 0.3041, 0.4903, 0.0693], ["O", "2a", 0.335, 0.8091, 0.1167], ["O", "2a", 0.4226, 0.602, 0.3361], ["S", "2a", 0.3064, 0.6359, 0.175], ["Cl", "2a", 0.2988, 0.1452, 0.8368], ["Cl", "2a", 0.3825, 0.6568, 0.7804]]}}, "values": {"formation_energy_eV_per_atom": -0.705, "energy_above_hull_meV_per_atom": 116, "cohesive_energy_eV_per_atom": 3.96, "band_gap_eV": 5.03, "gap_is_direct": true, "least_direct_gap_eV": 5.03, "density_g_per_cm3": 2.26, "volume_Å3_per_atom": 9.78, "magnetic_order": "none", "covalent_groups_of_non_metals_per_formula_unit": {"C4H12N2": 1, "H2O": 1, "SO4": 1}, "dimensions_of_bonding": 1, "is_polar": true, "nearest_neighbours_Å": {"H–O": 0.97, "N–H": 1.04, "H–C": 1.09, "O–S": 1.47, "H–Cl": 2.25, "Cd–O": 2.31}, "neighbours": {"N1 and N2": "2 H at 1.04 to 1.05 Å (107 to 108° apart) and 2 C at 1.48 to 1.49 Å (C–N–C 111 to 112°)", "H1": "1 N at 1.04 Å, facing 1 O at 1.86 Å (N–H···O 166°)", "H2, H3, H5, H6, H9, H11, H13 and H14": "1 C at 1.09 Å", "H4, H10 and H12": "1 N at 1.04 to 1.05 Å, facing 1 O at 1.69 to 1.75 Å (N–H···O 157 to 165°)", "H7": "1 O at 0.98 Å, facing 1 O at 1.78 Å (O–H···O 179°)", "H8": "1 O at 0.97 Å, facing 1 Cl at 2.25 Å (O–H···Cl 166°)", "Cd": "2 O at 2.31 and 2.34 Å (172° apart) and 4 Cl (2 at 2.60 and 2 at 2.63 Å) [CdO₂Cl₄ octahedron, angles 84 to 98°]", "C1, C2, C3 and C4": "2 H at 1.09 Å (108 to 109° apart), 1 N at 1.48 to 1.49 Å and 1 C at 1.50 to 1.51 Å (N–C–C 110 to 111°)", "O1": "2 H at 0.97 and 0.98 Å (105° apart)", "O2 and O5": "1 S at 1.47 to 1.49 Å", "O3 and O4": "1 S at 1.48 to 1.49 Å and 1 Cd at 2.31 to 2.34 Å (S–O–Cd 127 to 132°)", "S": "4 O (1 at 1.47, 1 at 1.48 and 2 at 1.49 Å)", "Cl1": "2 H at 2.56 and 2.62 Å (bonded to other atoms) and 2 Cd at 2.60 Å (Cd–Cl–Cd 90°)", "Cl2": "1 H at 2.25 Å (bonded to another atom) and 2 Cd at 2.63 Å (Cd–Cl–Cd 89°)"}, "shortest_distances_of_other_pairs_Å": {"Cd–Cd": 3.68}, "lowest_mixture_of_other_formulas": [{"formula": "NH4HCO3", "space_group": "Pccn", "share_of_atoms": 0.276, "formation_energy_eV_per_atom": -0.965, "structure_is_from": "the Materials Project"}, {"formula": "H2O", "space_group": "R-3", "share_of_atoms": 0.269, "formation_energy_eV_per_atom": -1.067, "structure_is_from": "the Materials Project"}, {"formula": "NH4Cl", "space_group": "P-43m", "share_of_atoms": 0.166, "formation_energy_eV_per_atom": -0.706, "structure_is_from": "the Materials Project"}, {"formula": "NH4CdCl3", "space_group": "Pnma", "share_of_atoms": 0.124, "formation_energy_eV_per_atom": -0.954, "structure_is_from": "the Materials Project"}, {"formula": "C", "share_of_atoms": 0.11}, {"formula": "CdS", "space_group": "P6_3mc", "share_of_atoms": 0.041, "formation_energy_eV_per_atom": -0.786, "structure_is_from": "the Materials Project"}, {"formula": "S", "share_of_atoms": 0.014}], "energy_above_that_mixture_meV_per_atom": 116}, "measured": ["The calculation began from the structure of COD 7114827 (Choudhury et al., Chemical Communications, 2001, doi:10.1039/b107820h).", "Measured: volume 10.19 Å³/atom (293 K, diffraction)."], "notes_on_the_results": {"notes": ["DFT reaches this structure both by itself and after a learned potential has taken the relaxation's first steps. No distortion of lower symmetry was looked for, except any that an order of spins or orbitals brings, so the crystal may be unstable against one.", "Through its 2 O and 4 Cl, Cd shares edges with 2 Cd, and corners with 2 S. Through its 4 O, S shares corners with 2 Cd. That count leaves out N and C.", "The strongest bonds, judged by their lengths, form chains and separate C₄H₁₂N₂ and H₂O groups, and the shortest contact between those is H–O at 1.69 Å. Between atoms other than H it is N–O at 2.68 Å.", "The formation energy is relative to N₂ molecules, H₂ molecules, hcp Cd, graphite, O₂ molecules, orthorhombic S₈ and Cl₂ molecules.", "The relaxed crystal is itself among the listed phases, and the Materials Project or the COD lists a sample in its space group.", "No moments survive from a start with parallel spins.", "The band gap is direct, at Γ."]}, "run_times": {"relaxation_and_ground_state": ["The learned potential PET-MAD, first guess at the structure, which DFT may not use (58 atoms): 57 s on 4 vCPUs (AMD EPYC).", "r²SCAN+rVV10 single point, 2 runs (58 atoms, 3×3×3 k-mesh, spin-polarised): 27 to 56 s each on 16 vCPUs.", "r²SCAN+rVV10 relaxation, 3 runs (58 atoms): from 36 s (72 k-points, 2 steps) to 53 s (3×3×3 k-mesh, 10 steps) on 16 vCPUs (AMD EPYC), summing to 2.1 min.", "r²SCAN+rVV10 single point with band energies, 2 runs (58 atoms, 3×3×3 k-mesh): 14 s (bands at 6 k-points) and 48 s (bands at 68 k-points) on 16 vCPUs (AMD EPYC).", "Together these used 76 vCPU-minutes."]}}